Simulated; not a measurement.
{"defect": "interstitial Na", "place": "1.7 Å into the amorphous Al₂O₃ from interface 1, amorphous In₃GaZn₂O₈ under amorphous Al₂O₃", "stack": "amorphous Al₂O₃ on amorphous In₃GaZn₂O₈", "series": ["an interstitial at one place by the interface (at atom O134) in a stack of amorphous Al₂O₃ on amorphous In₃GaZn₂O₈, by its element"], "model": "The clean cell has 270 atoms and is 11.0 × 11.0 Å in the plane. It repeats 15 Å of amorphous In₃GaZn₂O₈ and 12 Å of amorphous Al₂O₃, with no vacuum. The periodic stack has 15 Å of amorphous In₃GaZn₂O₈ and 12 Å of amorphous Al₂O₃, with two abrupt interfaces and no hydrogen. Both glasses were melted and quenched together, with walls to keep their cations from mixing, on the learned potential NEP89, and then annealed on the learned potential PET-MAD, while a restraint kept the layers from polarising along the normal. This one was chosen from 8 that r²SCAN relaxed, by their energies, gaps, built-in fields and odd coordinations. It was quenched as InGaZnO₄, and In then replaced half of the Ga, evenly in depth and on the sites with more neighbours. r²SCAN aged it by keeping whichever of 882 local disturbances lowered it, and relaxed its atoms and its period at a fixed area. The glass rearranged on that replacement, with atoms moving by up to 2.1 Å, so a site may have other neighbours than in the InGaZnO₄ stack. It is one model of many possible local structures.", "method": "Plane-wave PAW DFT in our DFT code, with waves that fade out about a cutoff of 510 eV and end at 561, the one k-point (¼, ¼, ¼) and 0.01 eV of Gaussian smearing. The meta-GGA r²SCAN and the screened hybrid HSE06 each relaxed all the atoms, at a fixed lattice. The learned potential PET-MAD, which knows no charge, relaxed 76 starts near this site and proposed 30 forms. Rough neutral single points, and then the relaxed states' orbitals, suggested which charges could be stable with the Fermi level between about -0.2 and 3.9 eV on HSE06's scale below. No charge past ±4 was tried, nor past ±2 in a cell that differs from the clean one only by an O atom or an added H. r²SCAN relaxed the likeliest forms, and some that were built by rule, with the charge +1 or 0. In each charge that it held, it also relaxed any new form among the lowest two that another learned potential found from those forms and 32 or more distortions. That search had two rounds, whose starts and forms are counted together, repeats included. The second had more and other distortions, and handed up to twice as many forms to r²SCAN. HSE06 relaxed the lowest of them and further starts, with the charge +1 or 0. Each charge's lowest state was then solved again, in every functional, with a free spin and a search for lower electronic states. A charge counts only if it stays at the defect. Its periodic images are removed by this study's own solution of Komsa and Pasquarello's model, with a Gaussian charge and a fitted dipole between layers of calculated permittivity, lined up at the far atoms. As a check, HSE06 relaxed each state again in a cell of twice the area, without that search. A layer's band edges are calculated apart, in the same functional on a k-mesh, and lined up by the potential at its inner atoms. They are the bulk material's, and lack a thin layer's confinement, though a monolayer's are those of the lone sheet. A crystal's have r²SCAN's shift from spin–orbit coupling, which nothing else has, and a glass's lie in the tails of its bands. No energy has vibrations or temperature.", "known_errors": "Against 10 measured levels of dangling bonds at Si and SiC under SiO₂, HSE06 was 0.58 eV off on average (28% of the gap). That failed our check, as it did no better between like cases than predicting no change. On Si its +1/0 levels were on average 0.31 eV too low (28%), and its 0/−1 levels 0.13 eV too high (12%). On SiC those of a C adatom over a second-layer C, which may not be the measured centre, were 2.01 eV too high (62%). Against 46 measured levels of main-group defects in bulk crystals, placed in the middle of such stacks' channels, HSE06 gave a value for 43, and was 0.13 eV off on average (7% of the gap). That missed our marks, but beat predicting no change between like cases. Against 24 measured levels of transition metals placed likewise, HSE06 was 0.18 eV off on average (13% of the gap). That passed our check. Against 9 measured levels in insulators, which are less surely assigned, HSE06 gave a value for 7, and was 0.54 eV off on average (8% of the insulator's calculated gap), mostly too low. That missed our marks, but beat predicting no change between like cases. Against 36 measured valence offsets at insulators, HSE06 was 0.73 eV off on average (36% of their size), mostly too low. That missed our marks, but beat predicting no change between like cases. HSE06's isotropic hyperfine couplings were a median of 22% from 9 measured ones. That missed our marks, but beat predicting no change between like cases. A 4×4 k-mesh moved r²SCAN's formation energies of seven defects by up to 0.03 eV (about 1%) in a stack on Si that is 12 Å wide, and a Si vacancy's by 0.18 eV (about 5%) in one of 11 Å. The search for forms had one round unless the method says two, and it can miss a lower one, above all in a glass. After one round, a harder search put some charge over 0.1 eV lower in r²SCAN in 18 of 70 random defects, by 0.55 eV on average (19% of those formation energies) and up to 1.3. After two, a third round did so in 8 of 50 others, by 0.47 eV on average (23% of those formation energies) and up to 1.0. A state with fewer than two unpaired electrons had our DFT code's light search for lower electronic states, and its standard one lowered none of 180 such states. In 139 defects, VASP's r²SCAN levels on the same structures differed by 0.02 eV on average (0.8% of the first layer's HSE06 gap).", "notes": ["None of the other charges that were tried gave HSE06 a deep level in that range. This cell can't show a shallow level.", "The defect may have further levels in its own layer's wider gap, since a charge whose orbital lies in the bands of amorphous In₃GaZn₂O₈ can't be kept on it here.", "In HSE06 the valence band of amorphous Al₂O₃ reaches into the gap of amorphous In₃GaZn₂O₈, to 0.09 eV, so a level or a Fermi level under that lies in that band."], "conventions": "Edges, levels and orbitals count from each functional's own valence edge of amorphous In₃GaZn₂O₈, where that layer comes nearest to the defect. A formation energy has the Fermi level there, and exchanges atoms with bcc Na. A solid element has its r²SCAN structure, a dense k-mesh, and no spin unless it's Cr, Mn, Fe, Co or Ni. A hybrid's energy for a metal is a doubtful zero, as the program often warned there of an unstable state, and its search lowered Co and Ni by 0.1 to 0.3 eV an atom. Atoms keep their numbers in the clean stack. The near atoms' places count from the defect's centre, with z across the layers. Each is at its periodic image nearest that, so a bond may cross the cell's edge. An IAO charge is an atom's charge in our DFT code's intrinsic atomic orbitals.", "band_edges_eV": {"HSE06": {"amorphous In₃GaZn₂O₈": {"valence": 0.0, "conduction": 2.26}, "amorphous Al₂O₃": {"valence": 0.09, "conduction": 5.53}}, "HISS": {"amorphous In₃GaZn₂O₈": {"valence": 0.0, "conduction": 3.19}, "amorphous Al₂O₃": {"valence": 0.0, "conduction": 6.51}}, "TASK": {"amorphous In₃GaZn₂O₈": {"valence": 0.0, "conduction": 2.07}, "amorphous Al₂O₃": {"valence": -0.03, "conduction": 6.09}}, "r²SCAN": {"amorphous In₃GaZn₂O₈": {"valence": 0.0, "conduction": 1.18}, "amorphous Al₂O₃": {"valence": 0.07, "conduction": 4.45}}}, "lowest held charges as the Fermi level rises through the gap of amorphous In₃GaZn₂O₈": {"HSE06": ["+1"], "HISS": ["+1"], "TASK": ["+1"], "r²SCAN": ["+1"]}, "charge_states": [{"charge": "+1", "formation_energy_eV": {"HSE06": -2.45, "HISS": -3.2, "r²SCAN": -1.82}, "in_HSE06": {"net_spin_moment_mu_B": 0, "atoms": [{"atom": "Na271", "bonds_angstrom": {"O229": 2.214, "O205": 2.227, "O106": 2.254, "O134": 2.384, "O122": 2.419, "O210": 2.467}, "iao_charge": 0.86}, {"atom": "In25", "bonds_angstrom": {"O117": 2.057, "O225": 2.068, "O106": 2.106, "O264": 2.146, "O122": 2.264}, "iao_charge": 1.27, "iao_charge_in_the_clean_stack": 1.31}, {"atom": "O229", "bonds_angstrom": {"Al171": 1.847, "Al172": 1.859, "Al188": 1.936, "Na271": 2.214}, "bond_angles_degrees": [83.9, 89.6, 93.4, 112.6, 121.2, 126.1], "iao_charge": -0.95, "iao_charge_in_the_clean_stack": -0.86}, {"atom": "Zn44", "bonds_angstrom": {"O138": 1.897, "O193": 1.897, "O74": 2.112, "O104": 2.229}, "bond_angles_degrees": [85.1, 88.8, 91.6, 101.5, 105.6, 161.2], "iao_charge": 1.51, "iao_charge_in_the_clean_stack": 1.52}, {"atom": "O264", "bonds_angstrom": {"Al178": 1.791, "In25": 2.146, "In14": 2.18}, "bond_angles_degrees": [96.1, 105.3, 113.1], "iao_charge": -0.91, "iao_charge_in_the_clean_stack": -1.0}, {"atom": "O82", "bonds_angstrom": {"Al171": 1.799, "Al153": 1.831, "Al172": 1.888}, "bond_angles_degrees": [94.0, 98.4, 145.8], "iao_charge": -0.89, "iao_charge_in_the_clean_stack": -0.87}, {"atom": "Al176", "bonds_angstrom": {"O221": 1.746, "O223": 1.747, "O202": 1.755, "O239": 1.832}, "bond_angles_degrees": [101.5, 104.9, 106.5, 110.6, 112.6, 120.7], "iao_charge": 1.35, "iao_charge_in_the_clean_stack": 1.31}, {"atom": "O97", "bonds_angstrom": {"Al165": 1.771, "Al170": 1.81, "In9": 2.178}, "bond_angles_degrees": [105.9, 116.1, 130.1], "iao_charge": -0.88, "iao_charge_in_the_clean_stack": -0.86}], "new_bonds_angstrom": {"In25–O264": 2.15, "Zn44–O104": 2.23, "O106–Na271": 2.25, "O122–Na271": 2.42, "O134–Na271": 2.38, "Al171–O239": 2.03, "Al188–O229": 1.94, "O205–Na271": 2.23, "O210–Na271": 2.47, "O229–Na271": 2.21}, "broken_bonds_angstrom": {"In25–O229": 3.97, "Zn44–O264": 2.43, "O82–Al176": 2.72, "O97–Al187": 2.5, "Al165–O222": 2.72, "Al171–O205": 3.27, "Al176–O228": 2.89}, "largest_move_of_a_host_atom_angstrom": {"within 5 Å": 1.05, "beyond": 0.61}, "included_correction_for_periodic_images_eV": 0.06, "near_atoms_angstrom": {"Na271": [0.0, 0.0, 0.0], "O229": [1.9, -0.33, 1.09], "O205": [-1.23, -0.02, 1.86], "O106": [-1.11, -0.34, -1.93], "O134": [0.63, 1.73, -1.51], "O122": [-0.84, -2.23, 0.42], "O210": [0.16, 2.21, 1.08], "Al171": [1.69, 1.43, 1.6], "Al183": [-0.87, -1.63, 2.11], "In25": [-0.16, -2.21, -1.74], "Al154": [-1.48, 1.66, 1.88], "Al179": [-1.25, 1.49, -2.2], "Al182": [0.24, 3.11, -0.47], "O204": [2.98, -0.01, -1.44], "Al149": [2.24, 1.41, -2.15], "O228": [1.15, 0.71, 3.17], "O62": [-1.46, 2.95, -1.04], "Al172": [3.54, -0.02, 0.28], "O82": [3.08, 1.79, 0.52], "Al178": [-2.51, -2.65, -0.04], "O117": [1.2, -1.49, -3.12], "Al188": [2.07, -0.83, 2.96], "O264": [-2.05, -3.22, -1.67], "O225": [0.77, -4.05, -1.59], "O221": [3.84, 0.04, 2.61], "O239": [2.37, 2.75, 2.98], "O193": [-3.42, -1.58, -3.63], "Al176": [3.87, 1.71, 3.12], "Al153": [4.76, 2.51, 0.4], "In14": [-1.56, -5.35, -1.73], "Zn44": [-3.15, -3.45, -3.83], "O202": [5.03, 2.62, 2.18], "O223": [4.25, 1.7, 4.83], "O138": [-2.53, -5.22, -3.53], "Al165": [0.01, 1.21, 6.72], "O104": [-2.72, -3.61, -6.01], "O74": [-5.04, -4.24, -4.33], "O97": [0.6, 0.81, 8.34], "Al170": [2.31, 1.27, 8.7], "In9": [-0.44, 0.82, 10.25]}}, "change of HSE06's formation energy in a cell of twice the area, eV": 0.02, "higher_forms_without_the_electronic_search": {"HSE06": [{"eV_higher": 0.15, "net_spin_moment_mu_B": 0, "new_bonds_angstrom": {"O101–Na271": 2.25, "O106–Na271": 2.11, "O122–Na271": 2.34, "O205–Na271": 2.07, "O215–Na271": 2.18, "O216–Na271": 2.71}}], "r²SCAN": [{"eV_higher": 0.16, "net_spin_moment_mu_B": 0, "new_bonds_angstrom": {"O101–Na271": 2.25, "O106–Na271": 2.11, "O122–Na271": 2.34, "O205–Na271": 2.08, "O215–Na271": 2.18, "O216–Na271": 2.72}}, {"eV_higher": 0.21, "net_spin_moment_mu_B": 0, "new_bonds_angstrom": {"In25–O264": 2.09, "In25–Na271": 2.57, "Zn44–O104": 2.25, "O106–Na271": 2.24, "O122–Na271": 2.39, "O134–Na271": 2.31, "Al170–O222": 2.18, "Al188–O229": 1.96, "O204–Na271": 2.61, "O205–Na271": 2.42, "O229–Na271": 2.16}, "broken_bonds_angstrom": {"In25–O229": 4.24, "O97–Al187": 2.52, "Al165–O222": 2.81}}]}}], "charges_tried_and_not_held": {"HSE06": {"0": "an electron lay in the stack's own empty states, wholly or in part"}, "r²SCAN": {"0": "an electron lay in the stack's own empty states, wholly or in part"}}, "agreement_of_the_functionals": {"formation_energies_of_one_sign": "1 of 1"}, "run_times": ["r²SCAN relaxation in our DFT code (270 atoms): 64 s on 16 vCPUs (AMD EPYC).", "search of the defect's forms with the learned potential PET-MAD, 2 runs (271 atoms): 580 to 618 s each on 16 vCPUs (AMD EPYC).", "r²SCAN single point with a search for lower states in our DFT code (270 atoms): 129 s on 16 vCPUs (AMD EPYC).", "r²SCAN rough single points on the proposed forms in our DFT code, 4 runs (271 atoms): 119 to 157 s each on 16 vCPUs (AMD EPYC 9755).", "r²SCAN relaxation in our DFT code, 9 runs (270 to 271 atoms): 12 to 27 s each on one H100.", "relaxations with a learned potential, and not DFT, 2 runs (271 atoms): 10 to 19 s each on one shared H100.", "r²SCAN single point with a search for lower states in our DFT code (271 atoms): 19 s on one H100.", "HSE06 relaxation in our DFT code, 2 runs (270 to 540 atoms): 25 to 32 s each on one H200.", "HSE06 single point with a search for lower states in our DFT code (270 atoms): 598 s on 32 vCPUs (AMD EPYC).", "HSE06 relaxation in our DFT code, 4 runs (271 to 541 atoms): 16 to 45 s each on one H100.", "HSE06 single point with a search for lower states in our DFT code (271 atoms): 39 s on one H100.", "HISS single point with a search for lower states in our DFT code (271 atoms): 55 s on one H100.", "HISS single point with a search for lower states in our DFT code (270 atoms): 909 s on 32 vCPUs (Intel Xeon).", "TASK single point with a search for lower states in our DFT code (271 atoms): 13 s on one H100.", "TASK single point with a search for lower states in our DFT code (270 atoms): 136 s on 16 vCPUs (AMD EPYC)."]}